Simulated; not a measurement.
{"formula": "GaO", "space_group": "Imm2", "property": "surface energy and band edges", "of": {"face": "(0 1 1)", "terminations": ["O, with Ga at 1.05 Å, O at 2.08 Å and Ga at 2.29 Å beneath it as cut", "Ga, with O at 0.20 Å beneath it as cut"]}, "method": {"name": "r²SCAN on a slab", "program": "dft"}, "notes": ["The cut breaks 6.8 Ga–O (1.90 Å) bonds per nm², for the two new faces together.", "The slab's two sides differ, so its energy and stress are their means, and any pair of numbers is in the order of the terminations.", "The slab is bare and stoichiometric. A learned potential (PET-OMat) chose its cut.", "The remaining notes are on the crystal's structure and ground state.", "The crystal lies 37 meV per atom above another structure of this formula, one from our own calculations in space group Pbca.", "The gap in r²SCAN is typically 20 to 30% too narrow, by our tests."], "caution": "Some of these results are doubtful; see the notes after them.", "values": {"mean_surface_energy_J_per_m2": null, "ionisation_energy_eV": null, "electron_affinity_eV": null}, "structure": {"cell": {"a": 3.082, "b": 8.15, "c": 4.87}, "sites": [["Ga", "4d", 0, 0.1488, 0], ["O", "4d", 0, 0.2507, 0.3504]], "relaxed_in": "r²SCAN", "starting_structure": "a calculated one from the Alexandria database", "slab": {"atoms": 24, "thickness_A": 25.1, "surface_cell": {"a": 3.08, "b": 4.99, "gamma": 72.0}}}, "ground_state": {"method": "r²SCAN", "program": "dft", "energy_above_hull_meV_per_atom": 37, "magnetic_order": "none"}, "notes_on_the_results": {"notes": ["As cut, the slab has an electric field inside, from a polar cut or from charge that passes between its sides, and it wasn't relaxed. Another termination of this face needn't have one. Such a field tilts a slab's levels, and makes its energy depend on its thickness. So its figures are unreliable, and none is given as a value."], "on_the_method": {"known_error": "None applies, since it gives no value."}}, "run_times": {"this_property": ["The learned potential PET-OMat, first guess at the structure, which DFT may not use (4 atoms): 11 s on 4 vCPUs (AMD EPYC).", "The learned potential PET-OMat, screening and relaxations of candidate slabs, 4 runs (at most 128 atoms): from 25 s (1 face) to 3.1 min (13 faces) on 16 vCPUs (AMD EPYC), summing to 5.3 min.", "r²SCAN relaxation in a fixed cell, 2 runs (cell with vacuum): 26 s (20 atoms, 16 k-points, 5 steps) and 95 s (48 atoms, 6 k-points, 6 steps) on 4 vCPUs (Intel Xeon).", "r²SCAN single point, 3 runs: from 7 s (4 atoms, 225 k-points) to 31 s (20 atoms, 25 k-points, cell with vacuum) on 4 vCPUs, summing to 63 s.", "r²SCAN single point (48 atoms, 20 k-points, cell with vacuum): 50 s on 16 vCPUs (Intel Xeon).", "r²SCAN relaxation in a fixed cell, 4 runs (cell with vacuum): from 16 s (28 atoms, 16 k-points, 5 steps) to 63 s (72 atoms, 12 k-points, 5 steps) on 16 vCPUs (AMD EPYC), summing to 2.4 min.", "r²SCAN relaxation in a fixed cell, 2 runs (cell with vacuum): 20 s (16 atoms, 24 k-points, 4 steps) and 1.8 min (32 atoms, 12 k-points, 12 steps) on 4 vCPUs (Intel Xeon 6975P-C).", "r²SCAN single point, 14 runs: from 8 s (8 atoms, 120 k-points) to 57 s (4 atoms, 3,168 k-points) on 4 vCPUs, summing to 5.1 min.", "r²SCAN single point, 10 runs: from 18 s (24 atoms, 49 k-points, cell with vacuum) to 2.2 min (48 atoms, 99 k-points, cell with vacuum) on 16 vCPUs (AMD EPYC), summing to 9.1 min.", "r²SCAN single point with band energies, 4 runs (cell with vacuum): from 21 s (24 atoms, 35 k-points, bands at 37 k-points) to 89 s (72 atoms, 20 k-points, bands at 16 k-points) on 16 vCPUs (AMD EPYC), summing to 3.0 min.", "r²SCAN single point with band energies (4 atoms, 135 k-points, bands at 1 k-point): 6 s on 4 vCPUs (AMD EPYC).", "HSE06 single point with band energies (4 atoms, 135 k-points, bands at 2 k-points): 9 s on 16 vCPUs (AMD EPYC).", "HSE06 single point, 4 runs (cell with vacuum): from 17 s (16 atoms, 12 k-points) to 99 s (48 atoms, 6 k-points) on 16 vCPUs (AMD EPYC), summing to 2.9 min.", "Together these used 7.0 vCPU-hours.", "These runs were for 6 cuts of its faces together."]}}